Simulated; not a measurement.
{"formula": "GaSb", "space_group": "F-43m", "property": "a dopant's or impurity's charge states, levels and formation energy", "of": {"defect": "Li on Ga's site"}, "series": ["Guests on Ga's site in GaSb (F-43m)", "Li on Ga's site in different crystals"], "results": {"r²SCAN+rVV10": {"method": {"name": "r²SCAN+rVV10 supercell at one k-point, searched from several starting structures in PBEsol, corrected for its size, and set against HSE06's band edges, with the energies of the states that are stable or nearly so from a larger supercell of 128 atoms at four k-points", "program": "VASP 6.6.1 for the supercells and the alignment of the band edges, and our DFT code for the host's permittivities, gap in HSE06 and competing phases, with our own scripts for the search, the relaxations and the size correction", "known_error": "As it's run here, against 16 measured levels of s and p elements on a site (12 in Si or Ge), this method was 0.09 eV off on average, or 7% of the gap (34% at worst), where guessing mid-gap is 31% off. That passed our mark. It gave no value for 2 more. The tests of the method as it's run here weren't blind: the calculation, and our rules for which values count, were refined after results on those cases had been seen, though nothing was fitted to them. Formation energies were checked only for 8 interstitial 3d metals in Si, and were 0.43 eV (16%) from measured ones on average, and mostly too low.", "formation_energies": "They are VASP's, all raised by 0.01 eV, which is our DFT code's difference from it on single points at a charge of −2, each with its own elements. That is because VASP's PAW files here are lighter."}, "values": {"host_band_gap_in_HSE06_eV": 0.88, "stable_charges": [0, -1, -2], "further_charges_may_be_stable": true, "transition_levels": [{"charges": "0/-1", "rests_on": "a hydrogen-like model with r²SCAN's band mass", "above_valence_band_eV": 0.02, "below_conduction_band_eV": 0.86, "kind": "shallow acceptor"}, {"charges": "-1/-2", "rests_on": "a hydrogen-like model with r²SCAN's band mass", "above_valence_band_eV": 0.06, "below_conduction_band_eV": 0.81, "kind": "shallow acceptor"}], "formation_energy_with_fermi_level_at_valence_band_top_eV": {"0": 1.74, "-1": 1.75, "-2": 1.82}, "formation_energy_with_fermi_level_in_mid_gap_eV": 0.94, "growth_for_these_energies": {"favours_the_defect": "most", "chemical_potentials_from_elements_at_0_K_eV": {"Li": -0.98, "Ga": -0.42}, "in_equilibrium_with": ["elemental Sb", "solid Li₂Sb from the Materials Project"]}}, "bader_charges": {"method": "Bader's partition of r²SCAN+rVV10's density in our DFT code, on VASP's structures and spins, in units of e. They are usually much smaller than formal charges.", "by_the_cell's_charge": {"−2": {"guest": 0.83, "atom_that_it_replaces": 0.37, "nearest_neighbours": [{"element": "Sb", "count": 4, "mean_charge": -0.54, "in_the_perfect_crystal": -0.37}]}}}, "second_code": {"method": "Our DFT code repeated the stable states in r²SCAN+rVV10 as single points on VASP's structures and spins, with its own PAW files and its own energies of the elements. It then searched each for a lower electronic state, with the spin free and the atoms held. The structures, the band edges, any change in a larger supercell and any hydrogen-like estimate are taken from the first calculation, so those aren't checked.", "formation_energy_from_the_elements_in_mid_gap": {"VASP_eV": 0.36, "dft_eV": 0.37, "difference_as_percent": 2.5}, "search_by_charge": {"−2": "It found no state more than 0.05 eV lower."}}}, "HSE06": {"method": {"name": "HSE06 supercell at one k-point, with the atoms relaxed from where r²SCAN+rVV10 left them after a search in PBEsol, and corrected for its size, with r²SCAN+rVV10's changes of energy in a larger supercell of 128 atoms at four k-points", "program": "Our DFT code, after the semilocal runs in VASP 6.6.1, with our own scripts for the search, the relaxations and the size correction", "known_error": "As it's run here, against 18 measured levels of s and p elements on a site (13 in Si or Ge), this method was 0.08 eV off on average, or 9% of the gap (36% at worst), and mostly too high, where guessing mid-gap is 32% off. That passed our mark. The tests of the method as it's run here weren't blind: the calculation, and our rules for which values count, were refined after results on those cases had been seen, though nothing was fitted to them."}, "values": {"host_band_gap_eV": 0.88, "stable_charges": [0, -1, -2], "further_charges_may_be_stable": true, "transition_levels": [{"charges": "0/-1", "above_valence_band_eV": null, "below_conduction_band_eV": null}, {"charges": "-1/-2", "below_conduction_band_eV": 0.6, "doubt": "Its hole may be widely spread, which in so small a cell makes it too deep"}]}}, "DD-RSH-CAM": {"method": {"name": "DD-RSH-CAM supercell at one k-point, with the atoms relaxed from where r²SCAN+rVV10 left them after a search in PBEsol, and corrected for its size, with r²SCAN+rVV10's changes of energy in a larger supercell of 128 atoms at four k-points", "program": "Our DFT code, after the semilocal runs in VASP 6.6.1, with our own scripts for the search, the relaxations and the size correction", "known_error": "As it's run here, against 16 measured levels of s and p elements on a site (13 in Si or Ge), this method was 0.10 eV off on average, or 10% of the gap (42% at worst), and mostly too high, where guessing mid-gap is 31% off. That passed our mark. It gave no value for 2 more. The tests of the method as it's run here weren't blind: the calculation, and our rules for which values count, were refined after results on those cases had been seen, though nothing was fitted to them."}, "values": {"host_band_gap_eV": 1.01, "stable_charges": [0, -1, -2], "further_charges_may_be_stable": true, "transition_levels": [{"charges": "0/-1", "rests_on": "a hydrogen-like model with r²SCAN's band mass", "above_valence_band_eV": 0.02, "below_conduction_band_eV": 1.0, "kind": "shallow acceptor"}, {"charges": "-1/-2", "rests_on": "a hydrogen-like model with r²SCAN's band mass", "above_valence_band_eV": 0.06, "below_conduction_band_eV": 0.95, "kind": "shallow acceptor"}]}}}, "formation_energy_from_the_elements_in_mid_gap": {"about": "The guest comes from its element at 0 K, and any atom that it replaces returns to its own, so no compound limits their chemical potentials. The Fermi level is in the middle of HSE06's gap, and each method has its own lowest charge there. The elements have r²SCAN's structures and magnetic orders in each method, but for weak moments and moves worth under 0.05 eV, and any change that r²SCAN found in a larger supercell is added in each. Unless it's noted otherwise, the r²SCAN and rev-vdW-DF2 values are VASP's, shifted by our DFT code's difference from it on single points in r²SCAN. The HSE06 value comes from the same code and supercells as its levels, with no dispersion forces. The rev-vdW-DF2 value comes from single points in VASP on r²SCAN's structures and spins, at each charge within 0.5 eV of the lowest in r²SCAN. HSE06's and rev-vdW-DF2's formation energies haven't been checked against measurements.", "r²SCAN+rVV10": {"program": "VASP, shifted towards our DFT code", "charge": -2, "energy_eV": 0.37}, "HSE06": {"program": "our DFT code", "charge": -2, "energy_eV": 0.44, "by_charge_with_fermi_level_at_valence_band_top_eV": {"−2": 1.32}}, "rev-vdW-DF2": {"program": "VASP, shifted towards our DFT code", "charge": -2, "energy_eV": 0.15}}, "explaining_quantities": {"about": "These are for the first supercell, and the charges that came out stable, except those whose energy is only an estimate. Each functional relaxes from the last one's structure, and stops once it's predicted to gain under 8 meV more (16 in r²SCAN, after its first step), so distances may be a few hundredths of an Å off its own minimum, or still the last one's. One k-point can split bonds that should be equal, by as much as 6% for a soft centre in a narrow gap, and so a splitting of that size doesn't show a real distortion. A guest's move off its site may be false too. Orbitals are Kohn–Sham ones at the supercell's one k-point, which misses the band edges, and count from that functional's own valence-band top with no correction for the cell's charge, so they aren't transition levels. The nearest atoms needn't all be bonded.", "host_band_edges_on_r²SCAN+rVV10's_structure_with_the_mean_potentials_aligned": {"r²SCAN+rVV10": {"valence_band_top_eV": 0.0, "conduction_band_bottom_eV": 0.5}, "HSE06": {"valence_band_top_eV": -0.2, "conduction_band_bottom_eV": 0.67}}, "host_static_permittivity_in_r²SCAN_principal_values": [16.3, 16.3, 16.3], "r²SCAN+rVV10": {"moments_and_shares": "within VASP's atomic spheres", "nearest_atoms_of_the_replaced_atom_Å": {"Sb": [2.64, 2.64, 2.64, 2.64]}, "by_charge": {"-2": {"no_atom_moved_in_this_functional": true, "nearest_atoms_Å": {"Sb": [2.52, 2.52, 2.56, 2.57]}, "guest_off_its_site_Å": 0.21, "largest_move_of_a_host_atom_Å": 0.23, "the_cell's_moment_μB": 0, "highest_filled_orbital": {"eV": 0.01, "percent_on_the_guest": 1}, "lowest_empty_orbital": {"eV": 1.25, "percent_on_the_guest": 0}}}}, "HSE06": {"moments_and_shares": "Hirshfeld's and Voronoi's, in our DFT code", "nearest_atoms_of_the_replaced_atom_Å": {"Sb": [2.64, 2.64, 2.64, 2.64]}, "by_charge": {"-1": {"nearest_atoms_Å": {"Sb": [2.56, 2.56, 2.57, 2.58]}, "guest_off_its_site_Å": 0.2, "largest_move_of_a_host_atom_Å": 0.22, "the_cell's_moment_μB": 1, "moment_on_the_guest_μB": 0.02, "highest_filled_orbital": {"eV": -0.07, "percent_on_the_guest": 2}, "lowest_empty_orbital": {"eV": 0.21, "percent_on_the_guest": 4}}, "-2": {"nearest_atoms_Å": {"Sb": [2.53, 2.53, 2.57, 2.58]}, "guest_off_its_site_Å": 0.19, "largest_move_of_a_host_atom_Å": 0.21, "the_cell's_moment_μB": 0, "highest_filled_orbital": {"eV": -0.05, "percent_on_the_guest": 3}, "lowest_empty_orbital": {"eV": 1.66, "percent_on_the_guest": 0}}}}, "DD-RSH-CAM": {"moments_and_shares": "Hirshfeld's and Voronoi's, in our DFT code", "nearest_atoms_of_the_replaced_atom_Å": {"Sb": [2.64, 2.64, 2.64, 2.64]}, "by_charge": {"-2": {"no_atom_moved_in_this_functional": true, "nearest_atoms_Å": {"Sb": [2.52, 2.52, 2.56, 2.57]}, "guest_off_its_site_Å": 0.21, "largest_move_of_a_host_atom_Å": 0.23, "the_cell's_moment_μB": 0, "highest_filled_orbital": {"eV": -0.01, "percent_on_the_guest": 3}, "lowest_empty_orbital": {"eV": 1.66, "percent_on_the_guest": 0}}}}}, "structure": {"host": {"relaxed_in": "r²SCAN+rVV10", "relaxed_by": "our DFT code", "cell": {"a": 6.105}, "sites": [["Ga", "4a", 0, 0, 0], ["Sb", "4c", 0.25, 0.25, 0.25]], "starting_structure": "a calculated one from the Materials Project"}, "defect_in_r²SCAN+rVV10": {"supercell_vectors_Å": [[9.157, 0.0, -9.157], [0.0, 9.157, -9.157], [9.157, 9.157, 0.0]], "the_16_nearest_atoms_from_the_guest_by_charge_Å": {"-2": [["Sb", 1.58, -1.28, -1.5], ["Sb", -1.5, -1.28, 1.57], ["Sb", -1.38, 1.67, -1.37], ["Sb", 1.41, 1.63, 1.4], ["Ga", 0.11, -2.82, -3.01], ["Ga", -3.02, -2.83, 0.11], ["Ga", -0.04, -2.83, 3.07], ["Ga", 3.08, -2.84, -0.04], ["Ga", -2.97, 0.31, -2.97], ["Ga", 3.01, 0.3, 3.01], ["Ga", 3.09, 0.17, -3.03], ["Ga", -3.03, 0.17, 3.09], ["Ga", -0.02, 3.22, -2.97], ["Ga", -2.98, 3.22, -0.01], ["Ga", 0.08, 3.2, 3.02], ["Ga", 3.03, 3.2, 0.07]]}}}, "notes": {"on all the methods": ["Charges from 0 to −2 were calculated, in a supercell of 54 atoms whose images lie 12.9 Å apart. There, at one mean-value k-point, away from Γ, VASP relaxed twelve defect structures with PBEsol, and then, with r²SCAN+rVV10, the best at each charge that the defect held. A relaxation stops, often at its first step in the second functional, once it is predicted to gain under 4 meV more in the first or 8 meV in the second (16 after its first step), and that gain is counted. One that runs out of steps may have up to 50 meV left. The size correction (after Kumagai and Oba) uses a static permittivity of 16.3. Across a direct gap of only 0.53 eV that permittivity may be too large, and so the correction too small. Of the structures in PBEsol, 4 began from random distortions, at a charge of −2. Where PBEsol left other forms near the best there, the lowest few were relaxed in r²SCAN+rVV10 too. That stage found no clearly lower state that is counted.", "Only the nearest neighbours are listed, so longer bonds may be left out.", "Every value leaves out spin–orbit coupling, which in r²SCAN+rVV10 narrows the host's gap by 0.22 eV (42%).", "The host was relaxed with its symmetry kept. On a coarser k-mesh that both codes took, VASP's gap with the supercell's PAW files differs from our DFT code's in HSE06 by +0.007 eV (+0.8%), and in DD-RSH-CAM by +0.060 eV (+5.9%). The conduction-band bottom is set by our DFT code's gap, so depths below it from VASP's cells would change by as much against VASP's own.", "DD-RSH-CAM's share of exact exchange comes from the electronic permittivity in r²SCAN, and wasn't made self-consistent. Fitted to the screening in the random-phase approximation on r²SCAN's bands, its inverse range is 1.16 Å⁻¹.", "The search can still miss a lower structure. In 91 settled defects of a random sample, twelve further random starting structures at each charge that they held lowered the least energy at some Fermi level by over 0.1 eV in 11, in r²SCAN's first supercell. The median of those falls was 0.4 eV (17% of the gap), and the largest 1.9 eV. Counting unstable charges too, 27 of 424 states fell by over 0.1 eV. This record's values include no such further random structures.", "To scale any error here, 0.1 eV is 11% of this crystal's gap in HSE06. The tests and other runs of ours that the methods' notes cite mostly used earlier builds of the programs."], "on r²SCAN+rVV10": ["Aligned by the mean electrostatic potential, HSE06's valence-band top lies 0.20 eV below r²SCAN+rVV10's, and its conduction-band bottom 0.18 eV above r²SCAN+rVV10's, whose gap is 0.50 eV with the supercell's settings. Unless it is said below, a deep level stays put while those edges move, so its depth changes by that edge's shift.", "With r²SCAN+rVV10, VASP also relaxed the states that are stable or nearly so in a larger supercell, of 128 atoms whose images lie 17.3 Å apart, and corrected them likewise. That changed their energies by +0.02 eV at −2. In that cell they and the perfect crystal were last relaxed with four k-points in place of one, which by itself changed their energies by up to 0.01 eV. The results include those changes, while the structures are the first cell's. Any other charge takes the change of the nearest one that was repeated. Counting from the valence-band top, the first cell alone gave (0/−1) shallow, about 0.016 eV from the valence-band top by a hydrogen-like model; (−1/−2) shallow, about 0.064 eV from the valence-band top by a hydrogen-like model.", "The level (0/−1) is shallow: no deeper state of its hole was found by a search that began in PBEsol, and a hydrogen-like model with a calculated band mass of 0.31 free-electron masses binds it by roughly 0.016 eV. The level (−1/−2) is shallow: no deeper state of its hole was found by a search that began in PBEsol, and a hydrogen-like model with a calculated band mass of 0.31 free-electron masses binds it by roughly 0.064 eV.", "At a charge of −2, it has 4 Sb at 2.52 to 2.57 Å, where Ga had 4 Sb at 2.64 Å.", "No run was made at a positive charge, since the search stops where PBEsol shows no level of the defect's own for more holes, so such a state isn't ruled out.", "The chemical potentials rest on energies at 0 K in r²SCAN+rVV10, by our DFT code, of the elements, the host and any competing phases, each relaxed within its symmetry and searched for lower magnetic states in small cells. Those phases were picked from lists of known and predicted crystals by earlier calculations and learned potentials' estimates, so one may have been missed. Unmeasured cells that seem to be only the host with a little of the guest weren't counted."], "on HSE06": ["Our DFT code then relaxed the perfect cell and two of the defect's structures in HSE06, on the same lattice but without dispersion forces. The perfect cell's atoms hardly moved. The valence-band top is the perfect cell's highest level, moved by HSE06's step from its k-point to the true top, and the gap of 0.9 eV is HSE06's by our DFT code.", "A carrier is widely spread in the hybrid. In so small a cell such a hole's exchange with itself and the size correction tend to make its level too deep, and it may really be shallow.", "At each structure's end our DFT code searched for a lower electronic state, with the net spin free. The atoms were held in that search, so it can miss a state that is lower only once they have moved. For the states that count it found none more than 0.03 eV lower.", "With r²SCAN+rVV10, VASP also relaxed the states that are stable or nearly so in a larger supercell, of 128 atoms whose images lie 17.3 Å apart, and corrected them likewise. That changed their energies by +0.02 eV at −2. In that cell they and the perfect crystal were last relaxed with four k-points in place of one, which by itself changed their energies by up to 0.01 eV. HSE06 wasn't run in that cell, and its energies at those charges are given the same changes. Any other charge takes the change of the nearest one that was repeated.", "As the Fermi level rises through the gap, the defect's charge goes from 0 to −1, then −2. (0/−1) isn't settled: at a charge of 0, a further hole may well be held like the one before it, but this method can't show by how much. (−1/−2) lies 0.28 eV above the valence-band top and 0.60 eV below the conduction-band bottom. It isn't known whether the defect can turn positive.", "Counting from the valence-band top, the study from r²SCAN+rVV10's energies, in the same gap, has (0/−1) shallow, about 0.016 eV from the valence-band top by a hydrogen-like model; (−1/−2) shallow, about 0.064 eV from the valence-band top by a hydrogen-like model.", "At a charge of −2, it has 4 Sb at 2.53 to 2.58 Å, where Ga had 4 Sb at 2.64 Å. At a charge of −1, with one unpaired electron, it has 4 Sb at 2.57 Å, where Ga had 4 Sb at 2.64 Å.", "The defect's own relaxation in HSE06 gained 0.01 eV at −1 and 0.01 eV at −2. At a charge of −1 a carrier has a wide orbital, which in so small a cell gains up to 0.09 eV too much by exchange with itself, so it may be bound that much less.", "The following capture's numbers are only for information, and aren't settled, since a carrier has a wide orbital, which so small a cell confines. At a charge of −1 the defect can capture an electron from the conduction-band bottom, which frees 0.60 eV. The atoms then move, by 1.1 amu^½ Å in mass-weighted distance, and give 0.05 eV to phonons, so the emission peaks at 0.55 eV. They relax too little within the cell for the phonons' energy to be told from noise, but by a classical estimate the band is 0.12 eV wide at half its height at 300 K. As it came, that energy is 26 meV, for a Huang–Rhys factor of 2.0, which is only for information. The two states' parabolas cross 1.4 eV up, which is the classical barrier to capture without light. Any error in HSE06's gap passes into these energies."], "on DD-RSH-CAM": ["Our DFT code then relaxed the perfect cell and two of the defect's structures in DD-RSH-CAM, on the same lattice but without dispersion forces. The perfect cell's atoms hardly moved. The valence-band top is the perfect cell's highest level, moved by DD-RSH-CAM's step from its k-point to the true top, and the gap of 1.0 eV is DD-RSH-CAM's by our DFT code. DD-RSH-CAM's share of exact exchange falls from 100% at short range to 7% at long range, which is the inverse of the crystal's electronic permittivity, and is half way between at 0.4 Å.", "At each structure's end our DFT code searched for a lower electronic state, with the net spin free. The atoms were held in that search, so it can miss a state that is lower only once they have moved. For the states that count it found none more than 0.03 eV lower.", "With r²SCAN+rVV10, VASP also relaxed the states that are stable or nearly so in a larger supercell, of 128 atoms whose images lie 17.3 Å apart, and corrected them likewise. That changed their energies by +0.02 eV at −2. In that cell they and the perfect crystal were last relaxed with four k-points in place of one, which by itself changed their energies by up to 0.01 eV. DD-RSH-CAM wasn't run in that cell, and its energies at those charges are given the same changes. Any other charge takes the change of the nearest one that was repeated.", "As the Fermi level rises through the gap, the defect's charge goes from 0 to −1, then −2. (0/−1) is shallow: no deeper state of its hole was found, and a hydrogen-like model with a calculated band mass of 0.31 free-electron masses binds it by roughly 0.016 eV. (−1/−2) is shallow: no deeper state of its hole was found, and a hydrogen-like model with a calculated band mass of 0.31 free-electron masses binds it by roughly 0.064 eV. No positive state was found to be stable in the gap.", "Counting from the valence-band top, the study from r²SCAN+rVV10's energies, in HSE06's gap of 0.9 eV, has (0/−1) shallow, about 0.016 eV from the valence-band top by a hydrogen-like model; (−1/−2) shallow, about 0.064 eV from the valence-band top by a hydrogen-like model.", "At a charge of −2, it has 4 Sb at 2.52 to 2.57 Å, where Ga had 4 Sb at 2.64 Å.", "In DD-RSH-CAM some of the charge is in a band at a charge of −1, so that state is left out.", "The defect's own relaxation in DD-RSH-CAM gained 0.00 eV at −2.", "No run was made at a positive charge, since the search stops where PBEsol shows no level of the defect's own for more holes, so such a state isn't ruled out.", "These further numbers aren't settled. A state at a charge of −1 isn't counted, since some of the charge is in a band. If it is counted, then by DD-RSH-CAM's own states, at −1 and −2, (−1/−2) lies 0.33 eV above the valence-band top. The energy of so spread a hole depends on the cell. At its one k-point, the perfect crystal's highest filled level lies 0.17 eV below the valence-band top, and the hole gains up to 0.11 eV by exchange with itself.", "A shallow level's depth isn't the hybrid's own, since the model takes the mass and permittivity that the study in r²SCAN used."]}, "run_times": ["HSE06 single point, with a search for lower states, in our DFT code, 2 runs (54 atoms): 124 to 175 s each on 8 vCPUs (AMD EPYC, Intel Xeon).", "HSE06 relaxation, with a search for lower states, in our DFT code, 3 runs (54 atoms): 77 to 849 s each on 8 vCPUs (AMD EPYC, Intel Xeon).", "HSE06 band edges of the host in our DFT code (2 atoms): 7 s on 16 vCPUs (AMD EPYC).", "DD-RSH-CAM single point, with a search for lower states, in our DFT code (54 atoms): 216 s on 8 vCPUs (AMD EPYC).", "DD-RSH-CAM relaxation, with a search for lower states, in our DFT code, 3 runs (54 atoms): 134 to 1,397 s each on 8 vCPUs (AMD EPYC, Intel Xeon).", "DD-RSH-CAM band edges of the host in our DFT code (2 atoms): 6 s on 16 vCPUs (AMD EPYC).", "HSE06 single point of a reference in our DFT code, 2 runs (1 to 4 atoms): 7 to 23 s each on 8 vCPUs (AMD EPYC).", "r²SCAN+rVV10 single point, with a search for lower states, in our DFT code, 2 runs (54 atoms): 44 to 66 s each on 8 vCPUs (AMD EPYC, Intel Xeon).", "r²SCAN+rVV10 single point of a reference in our DFT code, 2 runs (1 to 4 atoms): 2 to 6 s each on 8 vCPUs (AMD EPYC)."]}